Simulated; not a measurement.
{"fragment": "AlI3", "formula": "AlI3", "covered_by": "(Cp)*, 6 in the cell, or 3.0 a nm²", "abbreviations": {"Cp": "cyclopentadienyl, C5H5"}, "face": "Al₃Sc(111)", "about": "Part of a network of reactions for the thermal atomic layer deposition of Al3Sc on itself. The slab was cut from the crystal at rev-vdW-DF2's lattice (a = 4.094 Å), and is 7.3 Å thick, with its lowest 50% of atoms held and Al and Sc outermost. In rev-vdW-DF2 it had the lowest surface energy of 9 endings of 5 low-index faces that aren't polar, each in its smallest cell, at chemical potentials midway between those of the film's equilibria with its two neighbouring solids. In rev-vdW-DF2's tests of this slab with Cl, CO and an adatom, a finer k-mesh than the energies' moved an energy of adsorption by up to 0.03 eV (2.3%), a wider cell (where the site was the same) by 0.04 eV (2.8%), and more held layers by 0.11 eV (7.6%), where the percentages are of those energies' mean size.", "method": "Plane-wave PAW DFT in our DFT code. rev-vdW-DF2 made the structures and vibrations, from starts that learned potentials proposed, and r²SCAN+rVV10, optB88-vdW and RPBE are single points on those structures. optB88-vdW is close kin to rev-vdW-DF2, so their agreement shows little. RPBE has no dispersion, so it binds large fragments too weakly, to the slab and to each other. A star marks what is adsorbed. Energies are electronic, with no zero-point energy unless they say so. PET-MAD ran with D3 dispersion. The slab is Al84Sc28, with its lowest 56 atoms held, in a cell of 2.03 nm² by 27.5 Å, with a dipole correction. Its k-mesh is 2×2 shifted for structures and 2×2 shifted for energies, which are extrapolated from a Gaussian smearing of 0.2 eV. Each energy had a search for lower electronic states. rev-vdW-DF2's also tested for a magnet, and the other methods have spin only where it found one. In a bond or a structure the slab's atoms are marked (s) and the layer's (l), and z is from the slab's highest atom under the layer alone. Atoms count as bonded within 1.22 times the sum of their covalent radii plus 0.1 Å, and hollows of different stacking aren't told apart. Wavenumbers are with the slab held still, so by the reduced mass the stretch of a bond to one of its atoms is too low, by up to about half where that atom is much the lighter. The layer is held still too, so the stretch of a heavy atom's bond to one of its light atoms can be several times too low. The layer's copies are spectators, and whatever the equation names is added to them. Every structure has that same count, which stay whole on the slab but are arranged anew, and its energy is taken against the layer alone, as its own search arranged it, which needn't be the lowest way. What is added can squeeze the spectators into the rest of a small cell, which can cost more than on a wide face at this coverage. Only a metal atom that is added, bare or in a complex, may bond to spectators, and not if one of its ligands is their like. Any other bond to one counts as another species, and so as another step. Whether such a layer would form, or last at a process's temperature, isn't tested here.", "the_layer_alone_in_rev-vdW-DF2": {"copies_by_their_bonds": {"C to 1 Sc (×5)": 6}, "it_rebuilds_the_face": "It moves atoms of the slab by up to about 1.3 Å."}, "known_errors": ["Against 9 binding energies of H, O and small molecules on Ru, Rh and Ir, derived from measurements, the mean absolute error was 0.33 eV (29% of the mean size) in rev-vdW-DF2, 0.49 (43%) in r²SCAN+rVV10, 0.33 (29%) in optB88-vdW and 0.29 (25%) in RPBE. In rev-vdW-DF2, all of them were too strong. RPBE's error is mostly that of NH₃ and two alkanes, which it binds too weakly or not at all. In rev-vdW-DF2, 7 differences between them of over 0.2 eV (0.61 on average) were 25% off, and 100% had the right sign. So rev-vdW-DF2 missed our pass mark (0.2 eV and 25%, with differences under 50% off and 85% right in sign). Trends between faces are barely tested. No measured case had a halogen, a precursor or a large ligand, or was on Mo or a compound.", "In all 26 whole reactions that were checked against tabulated enthalpies (of metal halides, carbonyls and RuO₄), all four methods put the way from the gaseous precursor to the film too far uphill, by a mean 1.6 to 1.9 eV a molecule (47% to 57% of the mean size). Their spread doesn't show this error, and how it's shared among the steps is unknown.", "That check is of clean faces. Among spectators only two values were checked, water's binding among O on Ru and CO's barrier to burning among O on Rh (with 0.44 of a layer, against the measured 0.5), and the mean absolute error was 0.18 eV (20% of the mean size) in rev-vdW-DF2, 0.33 (37%) in r²SCAN+rVV10, 0.18 (21%) in optB88-vdW and 0.27 (30%) in RPBE. These are too few for a pass.", "A lower arrangement may exist. A fragment that is no step's reactant has seldom had such a start.", "Of 161 random states and tops on covered faces, a search twice as long from another seed found one lower by over 0.1 eV for 29 (18%), by 1.12 eV at most, and only a higher one for 25. It found one for 1 of the 2 that had none.", "In 14 random cases with no spin in the narrower cells, VASP's r²SCAN+rVV10 gave the saddles' heights over their two ends within 0.008 eV of this program's on average (1.0% of their mean size), and 0.04 eV at worst."], "search": "The learned potential PET-MAD relaxed 112 starts, and then 96 changes to the lowest. The starts brought the free molecule down onto the layer or into a hole in it, or took its poses from the clean face, so a lower form may lie behind a barrier. Some were set aside, as it broke up (8 starts); a spectator rose out of contact with the slab (6 starts); two spectators came within bonding distance (3 starts); one of the slab's atoms left its site (2 starts). Another learned potential relaxed the lowest again. DFT relaxed 5 of the proposed structures.", "reaction": "AlI3(g) → AlI3*", "its_energy_eV": {"covered": {"rev-vdW-DF2": -1.1, "r²SCAN+rVV10": -1.16, "optB88-vdW": -1.23, "RPBE": 0.1, "range": "1.33 eV, 148% of their mean size (0.13 eV without RPBE)", "signs": "differ, but only by RPBE's"}, "clean": {"rev-vdW-DF2": -2.52, "r²SCAN+rVV10": -2.53, "optB88-vdW": -2.54, "RPBE": -1.27}}, "rise_from_the_clean_face_eV": {"rev-vdW-DF2": 1.42, "r²SCAN+rVV10": 1.37, "optB88-vdW": 1.31, "RPBE": 1.37, "range": "0.11 eV, 8% of their mean size (0.11 eV without RPBE)", "signs": "agree"}, "entrance": "PET-MAD pressed the molecule through the layer onto the slab and lifted it off in several ways, and DFT relaxed only the highest point of the lowest one or two, with the height of its centre held and springs that keep its bonds from stretching far, which can raise it. A point whose layer then moved by over 0.8 Å is passed over, so the easiest way in may be lower. It lay 3.9 Å from the slab, and at -0.53 eV against the free molecule in rev-vdW-DF2. So no clear barrier over the gas was seen, but the potential may hide one further in. The layer moved by up to 0.3 Å in that relaxation, so a point further in may lie higher.", "in_rev-vdW-DF2": {"bonded": "I to 1 Sc; Al to a spectator's C", "bonded_on_the_clean_face": "Al to 2 Al and 1 Sc; I to 1 Sc (×3)", "bonds_to_the_slab_Å": {"I3–Sc(s)": [3.11]}, "own_bonds_Å": {"Al1–I2": 2.53, "Al1–I3": 2.71, "Al1–I4": 2.51}, "bader_charge_e": -0.04, "bader_charges_e": {"Al1": 2.11, "I2": -0.71, "I3": -0.72, "I4": -0.71}, "work_function_eV": {"the_layer_alone": 4.02, "with_it": 4.72}, "wavenumbers_cm-1": "20 23 28 41 47 65 72 81 120 254 354 381", "to_the_nearest_spectators_Å": ["Al1–C(l) 2.06", "I3–H(l) 3.19", "I2–H(l) 3.39"], "structure_Å": "Al1 0.00 0.00 3.44; I2 1.29 -1.69 4.81; I3 1.88 1.24 1.92; I4 -1.29 1.74 4.72; Sc(s) 2.02 1.00 -1.18; C(l) -1.10 -0.99 2.00; H(l) -0.38 3.47 1.57; H(l) 1.51 -2.52 1.53"}, "notes": ["Some of the clean face's values are from a cell of another width.", "AlI3* is bound differently on the clean face (Al to 2 Al and 1 Sc; I to 1 Sc (×3)), so the two faces' values are of unlike states."], "doubts": ["Some of these results are doubtful; see the notes after them."], "notes_on_the_results": {"doubts": ["In rev-vdW-DF2 1 of 5 starts of AlI3* didn't stay as they were. The lowest of those became AlI* + 2 I*, 0.47 eV below the given state, which may be short-lived."]}, "run_times": ["a search for a fragment's layers with the learned potential PET-MAD (192 atoms): 4,096 s on 16 vCPUs (AMD EPYC).", "anneals by molecular dynamics, and relaxations with a learned potential, and not DFT (172 atoms): 144 s on one shared H100.", "relaxations with a learned potential, and not DFT, 2 runs (172 to 176 atoms): 3 to 4 s each on one shared H100.", "rev-vdW-DF2 relaxation of a slab in our DFT code, 10 runs (172 to 176 atoms): 231 to 1,001 s each on 16 vCPUs (AMD EPYC, Intel Xeon).", "rev-vdW-DF2 single point on a slab in our DFT code, with a search for lower electronic states, 7 runs (172 to 176 atoms): 71 to 602 s each on 16 vCPUs (AMD EPYC, Intel Xeon).", "a search for a fragment's poses with the learned potential PET-MAD (116 atoms): 979 s on 16 vCPUs (AMD EPYC).", "a search for a fragment's poses among spectators with the learned potential PET-MAD (176 atoms): 4,209 s on 16 vCPUs (Intel Xeon).", "r²SCAN+rVV10 single point on a slab in our DFT code, with a search for lower electronic states, 4 runs (172 to 176 atoms): 276 to 468 s each on 16 vCPUs (Intel Xeon).", "optB88-vdW single point on a slab in our DFT code, with a search for lower electronic states, 4 runs (172 to 176 atoms): 63 to 107 s each on 16 vCPUs (AMD EPYC, Intel Xeon).", "RPBE single point on a slab in our DFT code, with a search for lower electronic states, 4 runs (172 to 176 atoms): 30 to 70 s each on 16 vCPUs (AMD EPYC, Intel Xeon).", "rev-vdW-DF2 force constants of an adsorbate by finite differences in our DFT code (176 atoms): 1,327 s on 16 vCPUs (Intel Xeon).", "rev-vdW-DF2 relaxation with a molecule's height held in our DFT code, with the learned potential PET-MAD choosing the steps, 2 runs (176 atoms): 193 to 470 s each on 16 vCPUs (Intel Xeon)."]}